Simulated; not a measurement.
{"formula": "Li3InU3Se8", "space_group": "R-3m", "property": "magnetic ground state among collinear orders", "method": {"name": "r²SCAN", "program": "dft", "known_error": "On compounds of Ce, Yb and the actinides in our tests, it told rightly whether a magnet has a net moment or is an antiferromagnet in 29 of 41, and gave moments to 30 of 43 that have no magnetic order. Its competing phases and elements may have used any of our builds. Put on one zero, their energies agreed within 0.13 meV per atom in nine of ten, but about one magnetic run in fifty ended in another state."}, "notes": ["The moments are spins alone, and a site's is that within a sphere whose radius is about 0.4 of its atom's shortest bond.", "A label such as Se1 counts that element's sites, in the structure's order.", "The values with spin–orbit coupling rest on a further run, with no atom moved and the spins started along c. All the others leave it out. A small change in an actinide's spin doesn't show that the coupling matters little.", "The polarisation is averaged over about 0.1 eV.", "A partly filled 5f shell has several states in r²SCAN, and a calculation can end in one that is up to 0.1 eV per atom above the lowest, with another gap and another ranking of the magnetic orders.", "The moments on uranium are the spins alone, without the orbital moment, which opposes the spin and is usually as large or larger. The real moments on uranium, and their order, may be quite different, or they may vanish.", "r²SCAN can give a metal moments that are too large, or that the real one lacks, and can choose the wrong order."], "caution": "Some of these results are doubtful; see the notes after them.", "values": {"magnetic_order": "ferromagnetic", "kind_of_order_is_decided_in_this_method": false, "net_moment_μB_per_formula_unit": 7.97, "magnetisation_T": 0.24, "site_moments_μB": {"U": 2.43, "Se1": -0.06, "Se2": -0.04}, "spin_polarisation_at_fermi_level_percent": 92, "with_spin_orbit": {"sizes_of_spin_moments_μB": {"U": 2.3}, "net_spin_moment_μB_per_formula_unit": 7.6}, "without_it_on_the_same_k_points": {"sizes_of_spin_moments_μB": {"U": 2.44}, "net_spin_moment_μB_per_formula_unit": 7.97}, "list_of_orders": [{"order": "parallel spins", "energy_meV_per_magnetic_atom": 0}, {"order": "spins opposed in none of the U–U pairs at 4.11 Å, all at 6.92 Å and none at 7.11 Å", "energy_meV_per_magnetic_atom": 0.8}, {"order": "spins opposed in 1/3 of the U–U pairs at 4.11 Å, 1/3 at 6.92 Å and 2/3 at 7.11 Å", "energy_meV_per_magnetic_atom": 56}, {"order": "spins opposed in 2/3 of the U–U pairs at 4.11 Å, 2/3 at 6.92 Å and 2/3 at 7.11 Å", "energy_meV_per_magnetic_atom": 65}]}, "structure": {"cell": {"a": 8.214, "c": 19.509}, "sites": [["Li", "9d", 0.5, 0, 0.5], ["In", "3a", 0, 0, 0], ["U", "9e", 0.5, 0, 0], ["Se", "6c", 0, 0, 0.2478], ["Se", "18h", 0.161, 0.839, 0.083]], "relaxed_in": "r²SCAN", "starting_structure": "a calculated one from the Alexandria database"}, "ground_state": {"method": "r²SCAN", "program": "dft", "energy_above_hull_meV_per_atom": 43}, "notes_on_the_results": {"notes": ["By their coarse meshes of k-points, the list's energies can be several meV off.", "The magnetic order is undecided, since the lowest states are too close to rank with confidence. One of them has opposed spins and no net moment, and the values are for another.", "This is the lowest state found from eight collinear starts. The list's distances and energies, per U, are from rougher runs with fewer k-points, on the structure relaxed from parallel spins. With the full k-points, and relaxed only where that promised a gain, the best other state lies 2.4 meV per U higher. The list leaves out further states, from +69 up.", "It isn't a half-metal: the minority spin has a gap of 1.37 eV, but the Fermi level lies 0.16 eV above it. r²SCAN puts the filled 5f levels of uranium too high and the empty ones too low, which can close a gap, and then makes its magnetic order and spin polarisation unreliable."]}}